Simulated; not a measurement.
{"formula": "C4H6N2O4S", "space_group": "P-1", "property": "spin–orbit splittings at the band edges", "method": {"name": "r²SCAN with spin–orbit coupling", "program": "dft", "known_error": "In our tests on 11 semiconductors with no atom heavier than tellurium, r²SCAN's split-off energies were typically 5% under the measured ones (in Carrier and Wei, arXiv:cond-mat/0403409), while its gaps are usually too narrow, and its spin splittings have had only one test against measurement (Sakano et al., arXiv:1205.3005)."}, "notes": ["The bands, and so the gap, were made self-consistent with spin–orbit coupling, with no atom moved.", "The crystal has an inversion, which with time reversal keeps every level twofold, so no band's spins are split.", "Coordinates of k are in the reciprocal axes of the conventional cell.", "The remaining notes are on the crystal's structure and ground state.", "In a crystal of molecules, the gap in r²SCAN+rVV10 was typically 35 to 45% narrower than by G₀W₀ in our tests."], "values": {"r²SCAN_gap_without_the_coupling_eV": 2.64, "r²SCAN_gap_with_the_coupling_eV": 2.64, "valence_top_at": "near k = (0.5, 0.25, −0.42)", "conduction_bottom_at": "near k = (0.5, 0, 0.17)", "valence_spin_splitting_meV": 0, "valence_spin_splitting_coefficient_α_eV_Å": 0, "conduction_spin_splitting_meV": 0, "conduction_spin_splitting_coefficient_α_eV_Å": 0}, "structure": {"cell": {"a": 5.242, "b": 7.399, "c": 16.416, "alpha": 86.34, "beta": 88.01, "gamma": 76.8}, "sites": [["C", "2i", 0.0162, 0.3207, 0.3124], ["C", "2i", 0.0281, 0.765, 0.5267], ["C", "2i", 0.1048, 0.8477, 0.1502], ["C", "2i", 0.1515, 0.8366, 0.067], ["C", "2i", 0.1675, 0.3269, 0.9425], ["C", "2i", 0.1686, 0.3772, 0.3686], ["C", "2i", 0.1846, 0.8229, 0.5811], ["C", "2i", 0.2181, 0.3198, 0.8593], ["H", "2i", 0.0304, 0.3498, 0.2472], ["H", "2i", 0.0451, 0.7977, 0.4618], ["H", "2i", 0.0995, 0.7442, 0.9214], ["H", "2i", 0.1165, 0.2244, 0.7515], ["H", "2i", 0.2111, 0.9156, 0.1893], ["H", "2i", 0.2777, 0.3944, 0.9808], ["H", "2i", 0.2764, 0.8174, 0.7032], ["H", "2i", 0.2987, 0.8997, 0.0368], ["H", "2i", 0.3064, 0.4607, 0.3488], ["H", "2i", 0.3299, 0.9022, 0.5637], ["H", "2i", 0.3661, 0.3798, 0.8277], ["H", "2i", 0.3289, 0.3773, 0.5222], ["O", "2i", 0.1617, 0.7473, 0.862], ["O", "2i", 0.1836, 0.205, 0.6562], ["O", "2i", 0.3745, 0.4126, 0.1281], ["O", "2i", 0.3924, 0.9344, 0.403], ["O", "2i", 0.4246, 0.3987, 0.5724], ["O", "2i", 0.426, 0.7147, 0.2947], ["O", "2i", 0.4774, 0.8441, 0.7712], ["O", "2i", 0.4799, 0.9046, 0.9148], ["N", "2i", 0.017, 0.7496, 0.0214], ["N", "2i", 0.0783, 0.233, 0.8153], ["N", "2i", 0.1471, 0.3329, 0.448], ["N", "2i", 0.1555, 0.7784, 0.6604], ["S", "2i", 0.4531, 0.226, 0.6366], ["S", "2i", 0.4571, 0.771, 0.856]], "relaxed_in": "r²SCAN+rVV10", "starting_structure": "a measured one from the Crystallography Open Database"}, "ground_state": {"method": "r²SCAN+rVV10", "program": "dft", "energy_above_hull_meV_per_atom": 214, "magnetic_order": "none"}, "notes_on_the_results": {"notes": ["Without the coupling, neither edge is a threefold level that lies clear of the other bands, so no split-off energy is given."]}, "run_times": {"this_property": ["r²SCAN single point, 2 runs (68 atoms): 12 s (70 k-points) and 15 s (18 k-points) on 16 vCPUs.", "r²SCAN single point with band energies, 2 runs (68 atoms, 18 k-points): 14 s (bands at 53 k-points) and 15 s (bands at 72 k-points) on 16 vCPUs (AMD EPYC).", "r²SCAN+SOC single point with band energies (68 atoms, 18 k-points, with a search for the band edges over many further k-points): 23 s on 16 vCPUs (AMD EPYC).", "Together these used 21 vCPU-minutes."]}}